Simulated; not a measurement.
{"title": "Selective deposition: binding and first reactions of WF₆ [tungsten hexafluoride] on bare Ru(0001)", "notation": "A star marks what is bound to the surface.", "series": [{"series": "Selective deposition: WF₆ [tungsten hexafluoride] on each surface", "what_changes": "the surface"}, {"series": "Selective deposition: each precursor on bare Ru(0001)", "what_changes": "the precursor"}], "method": {"slab": "The slab was cut from the bulk crystal, with 4 atomic layers. The lowest 2 are held at the bulk's places. For this record DFT relaxed all but the 32 held atoms of the slab's 64 (Ru₆₄), in a periodic cell of 10.79 by 10.79 Å at 120° (1.01 nm²) that is 25 Å high.", "dft": "Plane-wave PAW DFT, with a cutoff of 570 eV (around which the plane waves fade out), a 3×3 mesh of k-points shifted from Γ by 0.5 and 0.5 of a step, Gaussian smearing of 0.2 eV and a dipole correction. Each gas is one molecule in a box, at the same cutoff. Structures were converged on r²SCAN+rVV10's own forces, to 0.03 eV/Å unless a doubt says otherwise, by our optimiser, in which a learned potential only chooses the next point. Each energy is then a single point with a search for lower electronic states, magnetic ones included. The values in optB88-vdW, rev-vdW-DF2 and RPBE are such single points on r²SCAN+rVV10's structures, and not those methods' own minima or saddles. RPBE has no dispersion term, so can put a state that dispersion binds, as it does a large adsorbed molecule, far too high.", "search_for_poses": "Poses of the whole molecule were proposed by the learned potential PET-MAD-S 1.6.0 and another learned potential, from 240 starts and by brief heating. DFT relaxed 6 of the lowest. The bound state is the lowest that stayed whole, of those and of the reactions' own starts, and a lower one may exist.", "search_for_reactions": "The sorts of reaction were chosen by rule, from the molecule's groups and the face's sites. Each was searched with the potential PET-MAD (PET-MAD-S 1.6, learned from r²SCAN without spin), with D3(BJ) added, from many docked starts at a few sites of each kind and from the lowest poses, by climbing from half-made bonds and by driving them. DFT followed the likeliest paths of the likeliest sorts, going by their tops and by how firmly their products are held. A product is its own path's, and a lower one may lie at another site. A saddle has a negative curvature in DFT, and was followed down on both sides. No barrier was searched for between the gas, the bound state and a path's own start. A lower path, or another reaction altogether, may exist.", "warnings": "The optimiser's points go through the program's interface for dynamics, which can warn of a trajectory's energy whenever the search jumps to an unrelated structure. A real change of electronic state at a given structure shows against its single point, and is then listed as a doubt.", "states": "All of these are r²SCAN+rVV10's, unless a key names another method. An atom's number is its place in the cell, and a bonded neighbour is any atom within about 1.3 times the sum of the covalent radii, which at a saddle can be a mere contact. Energies count from the surface before the step, with any arriving gas far away. An imaginary wavenumber is from DFT's curvature along a direction that the optimiser's model gave, so its size is a lower limit. Where a molecule has no bound empty level, its LUMO is a state of its box. A d band's centre is taken from 10 eV below the Fermi level to 5 eV above. The dipole is the whole cell's, and is positive where its positive end is on top. Lists of vibrations hold the other atoms still, and so can give a smaller imaginary one. Positions are those of the molecule and the atoms that hold it, with the vacuum along +z."}, "known_errors": ["This method's transition states missed our check against measurements: r²SCAN+rVV10 put 18 of 19, mostly of small molecules on silicon and metals, lower against the gas than experiments do, and was off by 0.38 eV on average (76% of their mean size, or 3.7 decades in a rate at 250 °C), and rev-vdW-DF2 by 0.30 eV (59%). A second check judged r²SCAN+rVV10's mean errors by pass marks that we fixed beforehand. Its measurements are mostly of small molecules, and its desorptions mostly of weakly bound ones, near 200 K. The 55 free-energy barriers to desorption from metals were 22% off, mostly too high, which passes, but is no better than guessing one value for all (rev-vdW-DF2 was 30% off, mostly too low, and misses). Without Au and Ag r²SCAN+rVV10's error is 32%, which would miss. The 31 on bare oxides and graphite were 18% off, which passes (rev-vdW-DF2 was 29% off, and misses). The 20 prefactors of desorption were 1.5 decades off, mostly too high, which only just passes, but is no better than guessing one value for all. The 16 free-energy barriers to a first reaction on metals were 26% off, mostly too low, which misses (rev-vdW-DF2 was 26% off, mostly too low, and misses). The 14 free-energy barriers to a layer's decomposition on metals were 51% off, mostly too high, which misses, and is no better than guessing one value for all (rev-vdW-DF2 was 50% off, and misses). The worst was four times too high, in a perfect layer that left its fragments no free site, and 3 more layers gave no value. The 10 chances that a precursor reacts at a collision were 4.2 decades off, too high in 8, which misses, and is no better than guessing one value for all (rev-vdW-DF2 was 4.0 decades off, too high in 8, and misses). About half of those references are our estimates from the dose that saturates a face, whereas the calculation is for its best site. The 12 chances that H₂ or CH₄ reacts at a collision with a metal were 1.6 decades off, too high in 12, which passes (rev-vdW-DF2 was 1.0 decades off, too high in 10, and passes). The 43 full layers' densities were 27% off, which misses. On metals the outcome was right for 42 of 43 molecules that react on heating, and 18 of 27 that leave whole, which misses. Another 5 of its slowest cases hadn't ended. No rate was checked for a precursor of Mo, Ru or Hf, on a native oxide, or for any precursor on a layer.", "In r²SCAN+rVV10, 39 bound states moved by 0.02 eV on average (1% of the binding), and by 0.2 eV at most. The tops of 34 fastest reactions moved by 0.11 eV (11% of the barrier): four were lower by 0.1 to 0.5 eV, and three were higher, the worst by 0.8 and 1.2 eV. Once a slower reaction's top fell by 0.5 eV, which made it the fastest. Both searches share their potentials and their rules for sites, so they can miss the same path.", "Outside the rates, energies are electronic ones, extrapolated to no smearing, with no zero-point, thermal or entropy terms and no spin–orbit coupling. They hold for this slab and coverage, and the slab's size wasn't varied for this case.", "The face is one ideal slab, without steps, defects or impurities other than any that its description names, and it carries one such molecule in each cell.", "These are calculated steps on ideal slabs, and no forecast of whether or where a film grows, even where the methods agree. A rule that we built on such steps called 22 of 50 published cases of selective deposition rightly (44%), where always saying “no selectivity” gets 25."], "binding": {"value": {"quantity": "adsorption energy, which is negative where it binds. With its sign turned it's the barrier to desorption, if none lies in the way of adsorption", "eV": {"r²SCAN+rVV10": -1.29, "optB88-vdW": -0.73, "rev-vdW-DF2": -0.62, "RPBE": 0.95}, "agreement": "The slab's 3 methods with dispersion agree on the sign, and span 0.67 eV, or 52% of r²SCAN+rVV10's value. RPBE, without dispersion, has the opposite sign to r²SCAN+rVV10."}, "relaxed_poses_above_the_lowest_in_r²SCAN+rVV10_eV": "0.00, 0.00, 0.01, 0.03, 0.38, 0.38. These are the relaxations' own energies, before any search for a lower magnetic state.", "held_by": "2 bonds between its W and the face's Ru and 4 bonds between its F and the face's Ru", "shortest_distances_Å": {"its W to the face's Ru": 2.42, "its F to the face's Ru": 2.06}, "its_most_stretched_bond": "W–F, by 16%", "states": {"the surface alone": {"bonded_neighbours_Å": {"Ru61": "9 Ru at 2.57 to 2.70", "Ru64": "9 Ru at 2.57 to 2.70"}, "bader_charges_e": {"Ru61": -0.06, "Ru64": -0.06}, "work_function_eV": 5.15, "d_band_centres_from_the_fermi_level_eV": {"Ru61": -1.65, "Ru64": -1.65}, "dipole_e_Å": 0.02}, "the free molecule": {"bonded_neighbours_Å": {"W65": "F69 1.84, F66 1.84, F68 1.84, F67 1.84, F71 1.84, F70 1.84", "F66": "W65 1.84"}, "bader_charges_e": {"W65": 3.51, "F66": -0.58}, "homo_lumo_gap_eV": {"r²SCAN+rVV10": 5.94}}, "the bound molecule": {"bonded_neighbours_Å": {"Ru61": "F66 2.06, 9 Ru at 2.56 to 2.72", "Ru64": "W65 2.42, 9 Ru at 2.57 to 2.76", "W65": "F67 1.86, F71 1.88, F70 1.97, F68 1.99, F66 2.09, F69 2.14, Ru64 2.42, Ru49 3.18", "F66": "Ru61 2.06, W65 2.09"}, "bader_charges_e": {"Ru61": 0.22, "Ru64": -0.22, "W65": 2.76, "F66": -0.66, "sum over the atoms from the gas": -1.1}, "work_function_eV": 6.04, "dipole_e_Å": -0.5}}, "vibrations": {"method": "r²SCAN+rVV10, harmonic, with imaginary wavenumbers written as negative", "moving_atoms": "F6W", "zero_point_energy_less_the_reactants_eV": -0.01, "wavenumbers_per_cm": [650, 622, 510, 451, 441, 404, 373, 351, 336, 311, 284, 257, 237, 212, 170, 161, 130, 94, 86, 52, 49]}, "positions_Å": "Ru49 1.37 0.82 12.33; Ru52 2.70 -1.57 12.35; Ru60 -2.67 -1.58 12.36; Ru61 -1.35 0.79 12.29; Ru64 -0.03 -1.56 12.26; W65 0.20 -1.06 14.61; F66 -1.11 0.53 14.32; F67 0.30 -2.81 15.24; F68 2.13 -1.52 14.52; F69 -1.80 -1.77 14.38; F70 1.23 0.61 14.54; F71 -0.53 -0.68 16.30"}, "reactions": [{"sort": "scission of its W–F bond", "equation": "WF₆ → WF₅* + F*", "reacting_bonds": {"where_the_path's_search_began": "over one Ru atom", "bonds_to_break": ["W65–F66"], "pairs_that_the_search_drew_together": ["W65–Ru51", "F66–Ru51"]}, "outcome": "One saddle was found on the path. The product has a lower form, which a learned potential found and DFT relaxed, and the way to it wasn't calculated. The reaction energy is that form's.", "doubts": ["Some of these results are doubtful; see the notes after them."], "values": [{"quantity": "barrier, from the bound molecule to the highest saddle", "eV": {"r²SCAN+rVV10": 0.03, "optB88-vdW": 0.09, "rev-vdW-DF2": 0.08, "RPBE": 0.2}, "agreement": "The slab's 3 methods with dispersion span 0.06 eV."}, {"quantity": "energy of the highest saddle, from the reactants apart", "eV": {"r²SCAN+rVV10": -1.26, "optB88-vdW": -0.64, "rev-vdW-DF2": -0.54, "RPBE": 1.15}, "agreement": "The slab's 3 methods with dispersion agree on the sign, and span 0.72 eV, or 57% of r²SCAN+rVV10's value. RPBE, without dispersion, has the opposite sign to r²SCAN+rVV10."}, {"quantity": "reaction energy with all the products on the surface, from the reactants apart", "eV": {"r²SCAN+rVV10": -1.63, "optB88-vdW": -1.0, "rev-vdW-DF2": -0.9, "RPBE": 0.73}, "agreement": "The slab's 3 methods with dispersion agree on the sign, and span 0.73 eV, or 45% of r²SCAN+rVV10's value. RPBE, without dispersion, has the opposite sign to r²SCAN+rVV10."}], "states": [{"state": "the path's start", "is": "a minimum", "energy_eV": -1.26, "lengths_Å": {"W65–F66": 2.28, "W65–Ru51": 2.36, "F66–Ru51": 2.61}, "bonded_neighbours_Å": {"Ru51": "W65 2.36, 9 Ru at 2.51 to 2.76", "W65": "F71 1.87, F68 1.96, F67 1.96, F70 2.00, F69 2.00, F66 2.28, Ru51 2.36, Ru50 3.15, Ru62 3.15", "F66": "W65 2.28, Ru56 2.34, Ru52 2.35"}, "bader_charges_e": {"Ru51": -0.16, "W65": 2.67, "F66": -0.68, "sum over the atoms from the gas": -1.25}, "work_function_eV": 5.84, "dipole_e_Å": -0.39, "other_bonds_since_the_reactants": "Ru50–W65, Ru50–F68, Ru52–F66, Ru55–F70, Ru56–F66, Ru62–W65, Ru62–F67 and Ru63–F69 formed"}, {"state": "the saddle", "is": "a saddle", "energy_eV": -1.26, "lengths_Å": {"W65–F66": 2.39, "W65–Ru51": 2.37, "F66–Ru51": 2.63}, "imaginary_wavenumber_per_cm": 59, "bonded_neighbours_Å": {"Ru51": "W65 2.37, 9 Ru at 2.52 to 2.77", "W65": "F71 1.87, F68 1.96, F67 1.96, F70 1.99, F69 1.99, F66 2.39, Ru51 2.37, Ru50 3.14, Ru62 3.14", "F66": "Ru56 2.29, Ru52 2.30, W65 2.39"}, "bader_charges_e": {"Ru51": -0.15, "W65": 2.65, "F66": -0.68, "sum over the atoms from the gas": -1.27}, "work_function_eV": 5.81, "dipole_e_Å": -0.37, "other_bonds_since_the_reactants": "Ru50–W65, Ru50–F68, Ru52–F66, Ru55–F70, Ru56–F66, Ru62–W65, Ru62–F67 and Ru63–F69 formed"}, {"state": "the path's end", "is": "a minimum", "energy_eV": -1.5, "lengths_Å": {"W65–F66": 3.84, "W65–Ru51": 2.31, "F66–Ru51": 3.51}, "bonded_neighbours_Å": {"Ru51": "W65 2.31, 9 Ru at 2.59 to 2.79", "W65": "F71 1.84, F68 1.97, F67 1.97, F70 2.03, F69 2.03, Ru51 2.31, Ru50 3.10, Ru62 3.10", "F66": "Ru53 2.22, Ru52 2.24, Ru56 2.25"}, "bader_charges_e": {"Ru51": -0.19, "W65": 2.44, "F66": -0.66, "sum over the atoms from the gas": -1.5}, "work_function_eV": 5.56, "dipole_e_Å": -0.24, "other_bonds_since_the_reactants": "Ru50–W65, Ru50–F68, Ru52–F66, Ru53–F66, Ru55–F70, Ru56–F66, Ru62–W65, Ru62–F67 and 1 more formed"}, {"state": "the settled product", "bonded_neighbours_Å": {"Ru51": "W65 2.30, 9 Ru at 2.60 to 2.80", "W65": "F71 1.85, F68 1.97, F67 1.98, F69 2.03, F70 2.04, Ru51 2.30, Ru62 3.10, Ru50 3.11", "F66": "Ru61 2.21, Ru57 2.26, Ru60 2.27"}, "bader_charges_e": {"Ru51": -0.2, "W65": 2.44, "F66": -0.66}, "work_function_eV": 5.59, "dipole_e_Å": -0.26}], "vibrations_at_its_top": {"method": "r²SCAN+rVV10, harmonic, with imaginary wavenumbers written as negative", "moving_atoms": "F6W", "zero_point_energy_less_the_reactants_eV": -0.03, "wavenumbers_per_cm": [656, 536, 488, 455, 422, 388, 353, 333, 309, 306, 274, 220, 213, 203, 175, 142, 104, 86, 57, 51, -41]}, "positions_Å": {"the saddle": "Ru50 0.03 3.07 12.33; Ru51 -1.35 5.46 12.19; Ru52 -2.66 7.79 12.31; Ru55 1.34 5.46 12.35; Ru56 -0.04 7.79 12.31; Ru62 -2.73 3.07 12.34; Ru63 -4.04 5.47 12.35; W65 -1.35 4.89 14.49; F66 -1.35 7.25 14.12; F67 -2.51 3.31 14.55; F68 -0.19 3.31 14.54; F69 -3.23 5.56 14.49; F70 0.53 5.55 14.50; F71 -1.36 5.70 16.17", "the settled product": "Ru50 0.03 3.08 12.32; Ru51 -1.35 5.51 12.31; Ru55 1.33 5.45 12.35; Ru57 -4.04 0.77 12.29; Ru60 2.70 7.81 12.30; Ru61 -1.36 0.73 12.30; Ru62 -2.73 3.09 12.31; Ru63 -4.05 5.47 12.35; W65 -1.36 4.80 14.50; F66 -2.67 0.03 13.94; F67 -2.53 3.21 14.48; F68 -0.18 3.22 14.52; F69 -3.28 5.44 14.51; F70 0.57 5.46 14.50; F71 -1.35 6.12 15.80"}, "notes_on_the_results": {"doubts": ["At the path's start W65–F66 parted already. No saddle was located for that, and one may lie higher."]}}], "rates": {"about": "Rates are by transition-state theory, from each named method's energies on r²SCAN+rVV10's structures, with a value for each temperature. The spread is the range of the methods' logarithms. rev-vdW-DF2 and optB88-vdW are close kin, so their agreement shows little. Gases are ideal, with their translation, rigid rotation, symmetry number and spin. Calculated vibrations are r²SCAN+rVV10's harmonic ones, of the whole molecule and of the surface's light atoms that it engages. A small imaginary one counts as real, and any under 50 cm⁻¹ is raised to that. Every site is taken to cover 0.2 nm², to match the calculated one, to ignore its neighbours and to trap each molecule that strikes it while it's empty. Desorption follows from that by detailed balance. “At once” marks a constant over kT/h, about 10¹³ s⁻¹, where this theory fails and no spread is given. A reaction's rate is how fast an unreacted site is converted for good, if that were its only reaction. A product can fall back until its by-product leaves, or until a further step uses it up, which is assumed to take a second. Only the time that a site spends unreacted is counted, so a rate can exceed that step's. The rate includes the wait for a molecule, so it can't exceed the collisions, and methods that all reach that limit may still differ on the barrier. Tunnelling, other conformers and a weakly bound molecule's free gliding are left out, so the spread isn't the whole error. These are single steps on an ideal face, and not rates of growth.", "celsius": [150, 250, 350, 450], "gas_pressure_Pa": 10, "log10_collisions_with_a_site_per_second": [4.2, 4.1, 4.1, 4.1], "the_whole_molecule": {"vibrations": "calculated", "entropy_of_adsorption_J_per_mol_K_at_250_C_and_1_bar": -173, "desorption": {"log10_prefactor_per_second_at_250_C": 17.0, "arrhenius_activation_energy_eV_at_250_C": {"r²SCAN+rVV10": 1.2, "rev-vdW-DF2": 0.53, "optB88-vdW": 0.65}, "log10_rate_constant_per_second": {"r²SCAN+rVV10": [2.6, 5.4, 7.2, 8.5], "rev-vdW-DF2": [10.6, 11.8, 12.6, "at once"], "optB88-vdW": [9.2, 10.7, 11.7, 12.4], "spread": [8.0, 6.4, 5.4, null]}}, "log10_share_of_sites_taken_if_it_did_not_react": {"r²SCAN+rVV10": [0.0, -1.3, -3.1, -4.5], "rev-vdW-DF2": [-6.4, -7.7, -8.5, -9.1], "optB88-vdW": [-5.0, -6.6, -7.6, -8.3], "spread": [6.4, 6.4, 5.4, 4.6]}}, "reactions": [{"equation": "WF₆ → WF₅* + F*", "note": "By r²SCAN+rVV10 at 250 °C its product mostly falls back, so its rate rests on the assumed further step, and would be higher if that is quicker, as when its parts move apart on the metal or one of them desorbs.", "vibrations": "calculated", "over_its_transition_state_from_the_bound_molecule": {"log10_prefactor_per_second_at_250_C": 12.9, "arrhenius_activation_energy_eV_at_250_C": {"r²SCAN+rVV10": 0.02, "rev-vdW-DF2": 0.08, "optB88-vdW": 0.08}, "log10_rate_constant_per_second": {"r²SCAN+rVV10": [12.6, 12.6, 12.7, 12.7], "rev-vdW-DF2": [11.9, 12.1, 12.2, 12.3], "optB88-vdW": [11.9, 12.1, 12.2, 12.3], "spread": [0.7, 0.5, 0.5, 0.4]}}, "log10_reverse_rate_constant_per_second": {"r²SCAN+rVV10": [8.0, 8.9, 9.4, 9.9], "rev-vdW-DF2": [8.1, 8.9, 9.5, 9.9], "optB88-vdW": [8.2, 9.1, 9.6, 10.0], "spread": [0.2, 0.2, 0.2, 0.1]}, "log10_rate_of_first_reaching_its_product_per_site_per_second": {"r²SCAN+rVV10": [4.2, 4.1, 4.1, 4.1], "rev-vdW-DF2": [4.2, 3.9, 3.5, 3.1], "optB88-vdW": [4.2, 4.1, 4.0, 3.7], "spread": [0.0, 0.2, 0.6, 1.0]}, "log10_rate_per_site_per_second": {"r²SCAN+rVV10": [4.0, 2.5, 0.1, -1.6], "rev-vdW-DF2": [-2.6, -4.5, -5.8, -6.7], "optB88-vdW": [-1.4, -3.6, -5.0, -6.0], "spread": [6.6, 7.0, 5.9, 5.1]}}]}, "run_times": ["placing of the adsorbate's starts, by geometry alone: 3 s on 4 vCPUs (Intel Xeon).", "relaxations with a learned potential, and not DFT, 2 runs (71 atoms): 2 to 24 s each on one shared H100.", "anneals by molecular dynamics, and relaxations with a learned potential, and not DFT, 2 runs (71 atoms): 25 to 67 s each on one shared H100.", "search for poses with the learned potential PET-MAD-S 1.6.0 and D3 (71 atoms): 631 s on 16 vCPUs (AMD EPYC).", "r²SCAN+rVV10 relaxation, with the learned potential PET-MAD choosing the steps, 8 runs (64 to 71 atoms): 139 to 1,802 s each on 16 vCPUs (AMD EPYC, Intel Xeon).", "r²SCAN+rVV10 single point, with a search for lower electronic states, 6 runs (64 to 71 atoms): 789 to 2,890 s each on 16 vCPUs (AMD EPYC, Intel Xeon).", "r²SCAN+rVV10 relaxation of a molecule in the DFT code, with the learned potential PET-MAD choosing the steps (7 atoms): 23 s on 8 vCPUs (AMD EPYC).", "r²SCAN+rVV10 single point of a molecule in the DFT code, with a search for lower electronic states (7 atoms): 30 s on 8 vCPUs (AMD EPYC).", "search for the step's paths with the learned potential PET-MAD and D3(BJ) (71 atoms): 1,951 s on 32 vCPUs (Intel Xeon).", "r²SCAN+rVV10 search for saddles and their ends in the DFT code, with the learned potential PET-MAD choosing the steps (71 atoms): 2,052 s on 32 vCPUs (AMD EPYC).", "rev-vdW-DF2 single point, with a search for lower electronic states, 3 runs (64 to 71 atoms): 367 to 824 s each on 16 vCPUs (AMD EPYC).", "optB88-vdW single point, with a search for lower electronic states, 3 runs (64 to 71 atoms): 411 to 863 s each on 16 vCPUs (AMD EPYC, Intel Xeon).", "RPBE single point, with a search for lower electronic states, 3 runs (64 to 71 atoms): 293 to 507 s each on 16 vCPUs (AMD EPYC, Intel Xeon).", "rev-vdW-DF2 single point of a molecule in the DFT code, with a search for lower electronic states (7 atoms): 32 s on 8 vCPUs (Intel Xeon).", "optB88-vdW single point of a molecule in the DFT code, with a search for lower electronic states (7 atoms): 31 s on 8 vCPUs (Intel Xeon).", "RPBE single point of a molecule in the DFT code, with a search for lower electronic states (7 atoms): 26 s on 8 vCPUs (Intel Xeon).", "rev-vdW-DF2 single points on 3 structures in the DFT code, with a search for lower electronic states (71 atoms): 1,150 s on 16 vCPUs (AMD EPYC).", "optB88-vdW single points on 3 structures in the DFT code, with a search for lower electronic states (71 atoms): 984 s on 16 vCPUs (AMD EPYC).", "RPBE single points on 3 structures in the DFT code, with a search for lower electronic states (71 atoms): 960 s on 16 vCPUs (AMD EPYC).", "r²SCAN+rVV10 force constants by finite differences in the DFT code, 6 runs (71 atoms): 1,195 to 4,375 s each on 16 vCPUs (AMD EPYC, Intel Xeon).", "r²SCAN+rVV10 force constants by finite differences in the DFT code (7 atoms): 205 s on 8 vCPUs (AMD EPYC)."]}